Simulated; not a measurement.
{"series": "Wet etching of WO₂(OH)–NHWO₂OH, with 3 further water molecules", "what_changes": "the etchant", "about": "These values are gathered from the members' own records, and the series may have further members that aren't given here. A pair of members is compared in the methods that have both. The methods disagree on it if two put it in opposite orders, each by more than any stated margin, and it's otherwise too close to tell if one is within that margin. Signs are counted likewise. A percentage is null where the mean size is within the margin. Agreement between methods doesn't show that they're right.", "quantities": [{"quantity": "the free-energy barrier at 25 °C, in kJ/mol, as the largest rise from the separate reactants, their complex or an intermediate", "methods_and_checks": ["Each cluster is a free molecule, whose name gives the bond that breaks after a dash, or as atoms 1 and 2 of its SMILES, and one step's rate isn't a film's etch rate. The functionals' values are def2-TZVPD single points by PySCF 2.15.1, in SMD water unless another continuum is named, on B3LYP-D4's structures, which a learned potential proposed, and with B3LYP-D4's vibrations. Any CCSD(T) is Psi4 1.11's DLPNO, with MP2's correction to the basis limit and ωB97M-V's solvation. The separate reactants are the cluster alone, and the etchant with its waters, each at 1 mol/L but for water, which is pure. Every method's barrier is along the path whose top is the lowest found by ωB97M-V, though it may start from a minimum beside that path, and every method's highest free energy is on that same path, which needn't be the lowest by the other methods. These calculations missed their check against measurements. ωB97M-V's barriers are 13 kJ/mol (17%) off on average for molecules in water, and order 49 of 53 clearly different pairs rightly, but its differences are about as far off as the measured ones are large. Against films' etch rates it's 27 kJ/mol (30%) off for Si, Ge and their compounds, and 44 (54%) too low for metals' oxides. It orders only 24 of 35 clear pairs of films rightly, and wrongly makes nitride faster than silica in dilute HF, and Ge slower than Si in H₂O₂.", "A metal starts with at most four neighbours here, fewer than it has in many solids, and so may react far more easily than its film. Its levels include its uptake of water, which is taken to be fast, so they aren't like for like with a nonmetal's. It can take up only the case's own few waters, which it shares with any second metal, so it may still have too few.", {"for": ["OH⁻", "H₃O⁺ (hydrolysis)"], "about": "Water's own path also runs in such a bath, so a barrier above water's doesn't mean that this etchant slows the step."}, {"for": ["HF with H₃O⁺", "HCl"], "about": "The etchant's parts start together, and the cost of bringing them together from a dilute bath is left out."}], "members": [{"member": "water", "note": "Hydrolysis.", "ωB97M-V": 26.9, "PBE0-D3(BJ)": 22.8, "r²SCAN-D4": 23.2, "LC-ωPBE-D3(BJ)": 29.8, "ωB97M-V in C-PCM": 32.9}, {"member": "OH⁻", "note": "Hydrolysis.", "ωB97M-V": 14.6, "PBE0-D3(BJ)": 8.3, "r²SCAN-D4": 10.1, "LC-ωPBE-D3(BJ)": 14.2, "ωB97M-V in C-PCM": 10.6}, {"member": "H₃O⁺ (hydrolysis)", "note": "Hydrolysis.", "ωB97M-V": 43.1, "PBE0-D3(BJ)": 37.4, "r²SCAN-D4": 36.5, "LC-ωPBE-D3(BJ)": 45.2, "ωB97M-V in C-PCM": 53.0}, {"member": "HF", "note": "Binding first.", "ωB97M-V": 8.0, "PBE0-D3(BJ)": 14.9, "r²SCAN-D4": 10.0, "LC-ωPBE-D3(BJ)": 11.1, "ωB97M-V in C-PCM": 0.0}, {"member": "F⁻", "note": "Binding first.", "ωB97M-V": 34.0, "PBE0-D3(BJ)": 15.8, "r²SCAN-D4": 21.4, "LC-ωPBE-D3(BJ)": 32.9, "ωB97M-V in C-PCM": 52.8}, {"member": "HF₂⁻", "note": "Binding first.", "ωB97M-V": 32.2, "PBE0-D3(BJ)": 21.9, "r²SCAN-D4": 24.4, "LC-ωPBE-D3(BJ)": 34.2, "ωB97M-V in C-PCM": 35.5}, {"member": "HF with H₃O⁺", "note": "Binding first. Its zero leaves out the coming together of HF and H₃O⁺ from a dilute bath, whose free energy is +21 kJ/mol by ωB97M-V at 1 mol/L, from three waters round each.", "ωB97M-V": 30.9, "PBE0-D3(BJ)": 27.2, "r²SCAN-D4": 22.7, "LC-ωPBE-D3(BJ)": 33.6, "ωB97M-V in C-PCM": 23.3}, {"member": "H₃PO₄", "note": "Binding first. Its record lists a doubt.", "ωB97M-V": 32.2, "PBE0-D3(BJ)": 30.3, "r²SCAN-D4": 27.8, "LC-ωPBE-D3(BJ)": 34.7, "ωB97M-V in C-PCM": 37.5}, {"member": "HCl", "note": "Binding first. Its zero leaves out the coming together of Cl⁻ and H₃O⁺ from a dilute bath, whose free energy is +22 kJ/mol by ωB97M-V at 1 mol/L, from three waters round each.", "ωB97M-V": 29.4, "PBE0-D3(BJ)": 22.3, "r²SCAN-D4": 19.9, "LC-ωPBE-D3(BJ)": 31.8, "ωB97M-V in C-PCM": 40.9}, {"member": "H₂O₂, keeping its O–O bond", "note": "Binding first.", "ωB97M-V": 31.2, "PBE0-D3(BJ)": 25.7, "r²SCAN-D4": 26.9, "LC-ωPBE-D3(BJ)": 35.0, "ωB97M-V in C-PCM": 35.1}], "agreement": {"margin": 4.0, "all methods": {"on_each_member's_sign": {"agree": 9, "disagree": 0, "too_close_to_tell": 1}, "on_each_pair's_order": {"agree": 22, "disagree": 12, "too_close_to_tell": 11}}, "PBE0-D3(BJ) against ωB97M-V": {"on_each_member's_sign": {"agree": 10, "disagree": 0}, "on_each_pair's_order": {"agree": 23, "disagree": 3, "too_close_to_tell": 19}, "mean_difference": -5.59, "mean_absolute_difference_as_percent_of_the_mean_size": 24.7, "mean_absolute_difference_in_changes_between_members_as_percent_of_their_mean_size": 63.4}, "r²SCAN-D4 against ωB97M-V": {"on_each_member's_sign": {"agree": 10, "disagree": 0}, "on_each_pair's_order": {"agree": 24, "disagree": 0, "too_close_to_tell": 21}, "mean_difference": -5.96, "mean_absolute_difference_as_percent_of_the_mean_size": 22.5, "mean_absolute_difference_in_changes_between_members_as_percent_of_their_mean_size": 41.9}, "LC-ωPBE-D3(BJ) against ωB97M-V": {"on_each_member's_sign": {"agree": 10, "disagree": 0}, "on_each_pair's_order": {"agree": 26, "disagree": 0, "too_close_to_tell": 19}, "mean_difference": 2.0, "mean_absolute_difference_as_percent_of_the_mean_size": 8.1, "mean_absolute_difference_in_changes_between_members_as_percent_of_their_mean_size": 15.4}, "ωB97M-V in C-PCM against ωB97M-V": {"on_each_member's_sign": {"agree": 9, "disagree": 0, "too_close_to_tell": 1}, "on_each_pair's_order": {"agree": 26, "disagree": 0, "too_close_to_tell": 19}, "mean_difference": 3.91, "mean_absolute_difference_as_percent_of_the_mean_size": 27.7, "mean_absolute_difference_in_changes_between_members_as_percent_of_their_mean_size": 93.2}}}, {"quantity": "the path's highest free energy above the separate reactants at 25 °C, in kJ/mol", "methods_and_checks": ["Each cluster is a free molecule, whose name gives the bond that breaks after a dash, or as atoms 1 and 2 of its SMILES, and one step's rate isn't a film's etch rate. The functionals' values are def2-TZVPD single points by PySCF 2.15.1, in SMD water unless another continuum is named, on B3LYP-D4's structures, which a learned potential proposed, and with B3LYP-D4's vibrations. Any CCSD(T) is Psi4 1.11's DLPNO, with MP2's correction to the basis limit and ωB97M-V's solvation. The separate reactants are the cluster alone, and the etchant with its waters, each at 1 mol/L but for water, which is pure. Every method's barrier is along the path whose top is the lowest found by ωB97M-V, though it may start from a minimum beside that path, and every method's highest free energy is on that same path, which needn't be the lowest by the other methods. These calculations missed their check against measurements. ωB97M-V's barriers are 13 kJ/mol (17%) off on average for molecules in water, and order 49 of 53 clearly different pairs rightly, but its differences are about as far off as the measured ones are large. Against films' etch rates it's 27 kJ/mol (30%) off for Si, Ge and their compounds, and 44 (54%) too low for metals' oxides. It orders only 24 of 35 clear pairs of films rightly, and wrongly makes nitride faster than silica in dilute HF, and Ge slower than Si in H₂O₂.", "A metal starts with at most four neighbours here, fewer than it has in many solids, and so may react far more easily than its film. Its levels include its uptake of water, which is taken to be fast, so they aren't like for like with a nonmetal's. It can take up only the case's own few waters, which it shares with any second metal, so it may still have too few.", {"for": ["OH⁻", "H₃O⁺ (hydrolysis)"], "about": "Water's own path also runs in such a bath, so a barrier above water's doesn't mean that this etchant slows the step."}, {"for": ["HF with H₃O⁺", "HCl"], "about": "The etchant's parts start together, and the cost of bringing them together from a dilute bath is left out."}], "members": [{"member": "water", "ωB97M-V": -29.8, "PBE0-D3(BJ)": -13.4, "r²SCAN-D4": -36.0, "LC-ωPBE-D3(BJ)": -33.8, "ωB97M-V in C-PCM": -53.7}, {"member": "OH⁻", "ωB97M-V": -103.3, "PBE0-D3(BJ)": -100.9, "r²SCAN-D4": -113.7, "LC-ωPBE-D3(BJ)": -103.2, "ωB97M-V in C-PCM": -137.2}, {"member": "H₃O⁺ (hydrolysis)", "ωB97M-V": -5.6, "PBE0-D3(BJ)": 16.4, "r²SCAN-D4": -3.1, "LC-ωPBE-D3(BJ)": -5.8, "ωB97M-V in C-PCM": -24.6}, {"member": "HF", "ωB97M-V": -25.4, "PBE0-D3(BJ)": -4.4, "r²SCAN-D4": -26.5, "LC-ωPBE-D3(BJ)": -28.7, "ωB97M-V in C-PCM": -49.5}, {"member": "F⁻", "ωB97M-V": -35.3, "PBE0-D3(BJ)": -29.4, "r²SCAN-D4": -49.7, "LC-ωPBE-D3(BJ)": -35.2, "ωB97M-V in C-PCM": -67.9}, {"member": "HF₂⁻", "ωB97M-V": -28.2, "PBE0-D3(BJ)": -12.5, "r²SCAN-D4": -37.2, "LC-ωPBE-D3(BJ)": -31.5, "ωB97M-V in C-PCM": -68.0}, {"member": "HF with H₃O⁺", "ωB97M-V": -36.0, "PBE0-D3(BJ)": -8.6, "r²SCAN-D4": -31.1, "LC-ωPBE-D3(BJ)": -38.0, "ωB97M-V in C-PCM": -63.8}, {"member": "H₃PO₄", "ωB97M-V": -19.6, "PBE0-D3(BJ)": -3.0, "r²SCAN-D4": -20.6, "LC-ωPBE-D3(BJ)": -30.1, "ωB97M-V in C-PCM": -48.8}, {"member": "HCl", "ωB97M-V": -30.1, "PBE0-D3(BJ)": -7.1, "r²SCAN-D4": -20.3, "LC-ωPBE-D3(BJ)": -33.8, "ωB97M-V in C-PCM": -54.8}, {"member": "H₂O₂, keeping its O–O bond", "ωB97M-V": -15.3, "PBE0-D3(BJ)": -6.5, "r²SCAN-D4": -27.1, "LC-ωPBE-D3(BJ)": -16.6, "ωB97M-V in C-PCM": -37.5}], "agreement": {"margin": 4.0, "all methods": {"on_each_member's_sign": {"agree": 8, "disagree": 1, "too_close_to_tell": 1}, "on_each_pair's_order": {"agree": 25, "disagree": 5, "too_close_to_tell": 15}}, "PBE0-D3(BJ) against ωB97M-V": {"on_each_member's_sign": {"agree": 8, "disagree": 1, "too_close_to_tell": 1}, "on_each_pair's_order": {"agree": 31, "disagree": 1, "too_close_to_tell": 13}, "mean_difference": 15.9, "mean_absolute_difference_as_percent_of_the_mean_size": 48.4, "mean_absolute_difference_in_changes_between_members_as_percent_of_their_mean_size": 38.2}, "r²SCAN-D4 against ωB97M-V": {"on_each_member's_sign": {"agree": 9, "disagree": 0, "too_close_to_tell": 1}, "on_each_pair's_order": {"agree": 32, "disagree": 5, "too_close_to_tell": 8}, "mean_difference": -3.67, "mean_absolute_difference_as_percent_of_the_mean_size": 21.6, "mean_absolute_difference_in_changes_between_members_as_percent_of_their_mean_size": 38.3}, "LC-ωPBE-D3(BJ) against ωB97M-V": {"on_each_member's_sign": {"agree": 10, "disagree": 0}, "on_each_pair's_order": {"agree": 33, "disagree": 0, "too_close_to_tell": 12}, "mean_difference": -2.81, "mean_absolute_difference_as_percent_of_the_mean_size": 8.7, "mean_absolute_difference_in_changes_between_members_as_percent_of_their_mean_size": 13.3}, "ωB97M-V in C-PCM against ωB97M-V": {"on_each_member's_sign": {"agree": 10, "disagree": 0}, "on_each_pair's_order": {"agree": 37, "disagree": 1, "too_close_to_tell": 7}, "mean_difference": -27.7, "mean_absolute_difference_as_percent_of_the_mean_size": 84.4, "mean_absolute_difference_in_changes_between_members_as_percent_of_their_mean_size": 29.6}}}, {"quantity": "the free energy of the whole reaction with the neutral reagent, between separate molecules with no explicit water at 25 °C, in kJ/mol", "methods_and_checks": ["Each cluster is a free molecule, whose name gives the bond that breaks after a dash, or as atoms 1 and 2 of its SMILES, and one step's rate isn't a film's etch rate. The functionals' values are def2-TZVPD single points by PySCF 2.15.1, in SMD water unless another continuum is named, on B3LYP-D4's structures, which a learned potential proposed, and with B3LYP-D4's vibrations. Any CCSD(T) is Psi4 1.11's DLPNO, with MP2's correction to the basis limit and ωB97M-V's solvation. The separate reactants are the cluster alone, and the etchant with its waters, each at 1 mol/L but for water, which is pure.", "Against eight measured equilibria, ωB97M-V's net reactions are 28 kJ/mol (109%) too favourable for the four in which HF replaces a borate's OH, and 6 (47%) off on average for the rest.", {"for": ["HF"], "about": "Against the NBS tables (Wagman et al., J. Phys. Chem. Ref. Data 11, Suppl. 2, 1982), ωB97M-V in SMD hydrates a lone HF 14 kJ/mol (43%) too weakly, and a water 4 kJ/mol (16%) too strongly, which by itself makes the side with HF too high."}], "members": [{"member": "water", "note": "The form of [NH2][W](=[O])(=[O])[OH] that is used has NH₃(W) and O(W) in place of the named form's NH₂(W) and OH(W), since none was found that is clearly lower by ωB97M-V.", "ωB97M-V": -50.4, "PBE0-D3(BJ)": -48.0, "r²SCAN-D4": -55.8, "LC-ωPBE-D3(BJ)": -50.9, "CCSD(T)": -55.1, "ωB97M-V in C-PCM": -48.9}, {"member": "HF", "note": "The form of [NH2][W](=[O])(=[O])[OH] that is used has NH₃(W) and O(W) in place of the named form's NH₂(W) and OH(W), since none was found that is clearly lower by ωB97M-V.", "ωB97M-V": -63.7, "PBE0-D3(BJ)": -59.5, "r²SCAN-D4": -71.9, "LC-ωPBE-D3(BJ)": -65.6, "CCSD(T)": -66.0, "ωB97M-V in C-PCM": -56.6}, {"member": "H₃PO₄", "note": "The form of [NH2][W](=[O])(=[O])[OH] that is used has NH₃(W) and O(W) in place of the named form's NH₂(W) and OH(W), since none was found that is clearly lower by ωB97M-V.", "ωB97M-V": -37.6, "PBE0-D3(BJ)": -36.9, "r²SCAN-D4": -41.3, "LC-ωPBE-D3(BJ)": -42.0, "CCSD(T)": -47.1, "ωB97M-V in C-PCM": -30.3}, {"member": "HCl", "note": "The form of [NH2][W](=[O])(=[O])[OH] that is used has NH₃(W) and O(W) in place of the named form's NH₂(W) and OH(W), since none was found that is clearly lower by ωB97M-V.", "ωB97M-V": -54.2, "PBE0-D3(BJ)": -57.9, "r²SCAN-D4": -62.7, "LC-ωPBE-D3(BJ)": -51.9, "CCSD(T)": -65.1, "ωB97M-V in C-PCM": -55.2}, {"member": "H₂O₂, keeping its O–O bond", "note": "The form of [NH2][W](=[O])(=[O])[OH] that is used has NH₃(W) and O(W) in place of the named form's NH₂(W) and OH(W), since none was found that is clearly lower by ωB97M-V.", "ωB97M-V": -33.3, "PBE0-D3(BJ)": -30.6, "r²SCAN-D4": -47.6, "LC-ωPBE-D3(BJ)": -29.9, "CCSD(T)": -43.5, "ωB97M-V in C-PCM": -34.5}], "agreement": {"margin": 4.0, "all methods": {"on_each_member's_sign": {"agree": 5, "disagree": 0}, "on_each_pair's_order": {"agree": 7, "disagree": 1, "too_close_to_tell": 2}}, "PBE0-D3(BJ) against ωB97M-V": {"on_each_member's_sign": {"agree": 5, "disagree": 0}, "on_each_pair's_order": {"agree": 8, "disagree": 0, "too_close_to_tell": 2}, "mean_difference": 1.26, "mean_absolute_difference_as_percent_of_the_mean_size": 5.7, "mean_absolute_difference_in_changes_between_members_as_percent_of_their_mean_size": 23.0}, "r²SCAN-D4 against ωB97M-V": {"on_each_member's_sign": {"agree": 5, "disagree": 0}, "on_each_pair's_order": {"agree": 8, "disagree": 1, "too_close_to_tell": 1}, "mean_difference": -8.02, "mean_absolute_difference_as_percent_of_the_mean_size": 16.8, "mean_absolute_difference_in_changes_between_members_as_percent_of_their_mean_size": 31.4}, "LC-ωPBE-D3(BJ) against ωB97M-V": {"on_each_member's_sign": {"agree": 5, "disagree": 0}, "on_each_pair's_order": {"agree": 9, "disagree": 0, "too_close_to_tell": 1}, "mean_difference": -0.22, "mean_absolute_difference_as_percent_of_the_mean_size": 5.2, "mean_absolute_difference_in_changes_between_members_as_percent_of_their_mean_size": 25.6}, "CCSD(T) against ωB97M-V": {"on_each_member's_sign": {"agree": 5, "disagree": 0}, "on_each_pair's_order": {"agree": 7, "disagree": 0, "too_close_to_tell": 3}, "mean_difference": -7.52, "mean_absolute_difference_as_percent_of_the_mean_size": 15.7, "mean_absolute_difference_in_changes_between_members_as_percent_of_their_mean_size": 29.3}, "ωB97M-V in C-PCM against ωB97M-V": {"on_each_member's_sign": {"agree": 5, "disagree": 0}, "on_each_pair's_order": {"agree": 7, "disagree": 1, "too_close_to_tell": 2}, "mean_difference": 2.74, "mean_absolute_difference_as_percent_of_the_mean_size": 7.6, "mean_absolute_difference_in_changes_between_members_as_percent_of_their_mean_size": 32.4}}}]}